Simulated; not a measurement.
{"formula": "MnMoO3(SeO3)·H2O", "space_group": "P-1", "property": "effective masses", "method": {"name": "r²SCAN+U without spin–orbit coupling or phonons, as the bare bands' conductivity masses, averaged over each edge's carriers at 300 K", "program": "The DFT code and BoltzTraP2 26.3.1"}, "notes": ["A carrier's mass is the harmonic mean over directions.", "The distance to the next band is the least at one k-point, among the states within 0.1 eV of the edge.", "A density-of-states mass is that of one band with both spins which would hold as many carriers.", "The moments are held in their order, which a real crystal may have lost at 300 K. Another order, even of nearly the same energy, can halve or double a heavy mass.", "Values are capped at 50 mₑ. A heavier mass is only rough, and the interpolation's noise can make it far too light.", "These masses can depend strongly on the U, and with the same U two codes differed by a quarter in one of our tests. Real carriers in such a crystal may hop as small polarons, which are left out.", "Coordinates of k are in the reciprocal axes of the conventional cell.", "The remaining notes are on the crystal's structure and ground state.", "In our tests on oxides of divalent Mn or Ni, the gap in r²SCAN with a U was mostly too narrow, by up to 1.8 eV.", "r²SCAN+U can choose the wrong magnetic order, or give one to a crystal that really has none."], "caution": "Some of these results are doubtful; see the notes after them.", "structure": {"cell": {"a": 5.012, "b": 6.766, "c": 9.058, "alpha": 91.84, "beta": 96.97, "gamma": 110.09}, "sites": [["Mn", "1a", 0, 0, 0], ["Mn", "1h", 0.5, 0.5, 0.5], ["Mo", "2i", 0.2049, 0.9072, 0.6034], ["H", "2i", 0.398, 0.3775, 0.1343], ["H", "2i", 0.4563, 0.7262, 0.9838], ["Se", "2i", 0.1474, 0.6909, 0.2444], ["O", "2i", 0.1462, 0.9682, 0.7804], ["O", "2i", 0.1574, 0.1873, 0.5086], ["O", "2i", 0.223, 0.7866, 0.0816], ["O", "2i", 0.2637, 0.668, 0.6084], ["O", "2i", 0.3386, 0.5322, 0.276], ["O", "2i", 0.3662, 0.2705, 0.0527], ["O", "2i", 0.3723, 0.9116, 0.3756]], "relaxed_in": "r²SCAN+U (U = 1.7 eV on Mn and 2.7 eV on Mo)", "starting_structure": "a calculated one from the Materials Project"}, "values": {"electron_mass_mₑ": 6.0, "electron_masses_by_direction_mₑ": {"at 8° from [110]": 2.8, "at 12° from [1−10]": 8.6, "at 4° from c": 35}, "electron_density_of_states_mass_mₑ": 5.1, "effective_density_of_conduction_states_at_300_K_per_cm3": 2.9e+20, "conduction_bottom_at": "zone-boundary point k = (−0.5, 0.5, 0.5)", "distance_to_the_next_conduction_band_of_its_spin_eV": 0.17, "distance_to_the_conduction_bottom_of_the_other_spin_eV": 0.08, "hole_mass_mₑ": 8.0, "hole_masses_by_direction_mₑ": {"along a": 3.4, "at 11° from the normal to the ac plane": 14, "at 6° from the normal to the ab plane": "over 50"}, "hole_density_of_states_mass_mₑ": 4.5, "effective_density_of_valence_states_at_300_K_per_cm3": 2.4e+20, "valence_top_at": "zone-boundary point k = (0, 0.5, 0)", "distance_to_the_next_valence_band_of_its_spin_eV": 0.64, "distance_to_the_valence_top_of_the_other_spin_eV": 0.3}, "ground_state": {"method": "r²SCAN+U", "program": "dft", "energy_above_hull_meV_per_atom": 0, "magnetic_order": "ferrimagnetic"}, "notes_on_the_results": {"notes": ["Holes, whose edge lies at the zone-boundary point k = (0, 0.5, 0): 3.38 mₑ along a, 14.0 at 11° from the normal to the ac plane and 110 at 6° from the normal to the ab plane, with a harmonic mean of 7.96. Their density-of-states mass, that of one band with both spins which would hold as many carriers as all their valleys do, is 4.52 mₑ. At the edge's own wavevector, the next band of its spin lies 0.76 eV lower. Among the states within 0.1 eV of the edge, that vertical distance falls to about 0.64 eV. The other spin's edge lies about 0.30 eV lower.", "The remaining notes are on the crystal's structure and ground state.", "Its opposed Mn moments are equal, as in an antiferromagnet, and it counts as ferrimagnetic only because no symmetry relates their sites."], "on_the_method": {"known_error": "We have no test on magnets or on bands as narrow as its electrons' and holes', whose masses depend strongly on the functional and the U, and whose real carriers often hop as small polarons."}}, "run_times": {"this_property": ["r²SCAN+U single point with band energies, 6 runs (24 atoms, 160 k-points, spin-polarised): from 34 s (bands at 34 k-points) to 70 s (bands at 320 k-points) on 16 vCPUs (AMD EPYC), summing to 5.2 min.", "BoltzTraP2, band interpolation and Boltzmann transport (24 atoms, 10 bands, 395 irreducible k-points): 8 s on 4 vCPUs (AMD EPYC).", "Together these used 85 vCPU-minutes."]}}